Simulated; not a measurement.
{"series": "the O vacancy in a stack of SiO₂ on the polar faces of Al₀.₂₅Ga₀.₇₅N, by its depth at interface 2, the N face, (000-1), of Al₀.₂₅Ga₀.₇₅N under SiO₂", "what_changes": "its depth, and with it the local bonds and strain, and the potential of any built-in field, which in a glass is an accident of this small cell", "about": "These values are gathered from the members' own records, and the series may have further members that aren't given here. A pair of members is compared in the methods that have both. The methods disagree on it if two put it in opposite orders, each by more than any stated margin, and it's otherwise too close to tell if one is within that margin. Signs are counted likewise. A percentage is null where the mean size is within the margin. Agreement between methods doesn't show that they're right.", "quantities": [{"quantity": "the level +2/+1, in eV over the valence edge of Al₀.₂₅Ga₀.₇₅N", "methods_and_checks": ["Plane-wave PAW DFT, with waves that fade out about a cutoff of 510 eV and end at 561, the one k-point (¼, ¼, ¼) and 0.01 eV of Gaussian smearing. The meta-GGA r²SCAN and the screened hybrid HSE06 each relaxed all the atoms, at a fixed lattice. Each cell is a periodic stack of 200 to 350 atoms or so, and a charge's images are corrected for in a model of layered dielectrics. Each charge has the lowest form that a search found near that site with the charge kept at the defect. Where a level lies outside the stack's gap, one of its charges is only metastable, and may lie several eV over a form that gives its carrier to the bands. A layer's band edges are calculated apart, in the same functional on a k-mesh, and lined up by the potential at its inner atoms. They are the bulk material's, and lack a thin layer's confinement, though a monolayer's are those of the lone sheet. A crystal's have r²SCAN's shift from spin–orbit coupling, which nothing else has, and a glass's lie in the tails of its bands. Against 10 measured levels of dangling bonds at Si and SiC under SiO₂, HSE06 was 0.58 eV off on average (28% of the gap). That failed our check, as it did no better between like cases than predicting no change. On Si its +1/0 levels were on average 0.31 eV too low (28%), and its 0/−1 levels 0.13 eV too high (12%). On SiC those of a C adatom over a second-layer C, which may not be the measured centre, were 2.01 eV too high (62%). On the hollow site, which was tried afterwards, its +1/0 level was 0.43 eV too low (13%), and its 0/−1 level 0.92 eV too high (28%). Against 46 measured levels of main-group defects in bulk crystals, placed in the middle of such stacks' channels, HSE06 gave a value for 43, and was 0.13 eV off on average (7% of the gap). That missed our marks, but beat predicting no change between like cases. Against 24 measured levels of transition metals placed likewise, HSE06 was 0.18 eV off on average (13% of the gap). That passed our check. Against 9 measured levels in insulators, which are less surely assigned, HSE06 gave a value for 7, and was 0.54 eV off on average (8% of the insulator's calculated gap), mostly too low. That missed our marks, but beat predicting no change between like cases. Against 36 measured valence offsets at insulators, HSE06 was 0.73 eV off on average (36% of their size), mostly too low. That missed our marks, but beat predicting no change between like cases. HSE06's isotropic hyperfine couplings were a median of 22% from 9 measured ones. That missed our marks, but beat predicting no change between like cases."], "members": [{"member": "5.8 Å into the amorphous SiO₂ from interface 2, the N face, (000-1), of Al₀.₂₅Ga₀.₇₅N under SiO₂ (at O231, which was bonded to two Si)", "note": "In HSE06 these two charges are never the lowest together. In r²SCAN charge +2 lies 4.94 eV lower, by its relaxation alone, once the defect has moved to a site nearby, which isn't counted here. In r²SCAN charge +1 lies 1.32 eV lower, by its relaxation alone, once the defect has moved to a site nearby, which isn't counted here. A cell of twice the area moves HSE06's energy of charge +2 by -0.18 eV, so the values aren't converged to better than that.", "HSE06": 1.36, "HISS": 1.84, "TASK": 0.49, "r²SCAN": 0.66}, {"member": "4.7 Å into the amorphous SiO₂ from interface 2, the N face, (000-1), of Al₀.₂₅Ga₀.₇₅N under SiO₂ (at O222, which was bonded to two Si)", "note": "In HSE06 these two charges are never the lowest together. In HSE06's charge +2 and +1 the defect's rebonding has left Si202 short of a bond, about 4 Å away and 4.5 Å into the amorphous SiO₂ from interface 2, the N face, (000-1), of Al₀.₂₅Ga₀.₇₅N under SiO₂. A carrier on such an atom counts as staying at the defect, but the place given and the model of the images don't follow it there. ", "HSE06": 2.29, "HISS": 2.73, "TASK": 1.89, "r²SCAN": 1.61}, {"member": "4.1 Å into the amorphous SiO₂ from interface 2, the N face, (000-1), of Al₀.₂₅Ga₀.₇₅N under SiO₂ (at O212, which was bonded to two Si)", "note": "In HSE06 these two charges are never the lowest together.", "HSE06": 1.22, "HISS": 1.69, "TASK": 1.04, "r²SCAN": 0.52}, {"member": "2.7 Å into the amorphous SiO₂ from interface 2, the N face, (000-1), of Al₀.₂₅Ga₀.₇₅N under SiO₂ (at O249, which was bonded to two Si)", "note": "In HSE06 these two charges are never the lowest together. In HSE06 these atoms have left their sites in the clean stack, by up to 1.5 Å: in charge +2, Si193. The energies and levels of such a charge include that rearrangement. A cell of twice the area moves HSE06's energy of charge +2 by -0.18 eV and +1 by -0.58 eV, so the values aren't converged to better than that. In a cell of twice the area, charge +1 relaxed to other bonds, which is part of its change there.", "HSE06": 4.35, "HISS": 4.75, "TASK": 3.9, "r²SCAN": 3.72}, {"member": "1.8 Å into the amorphous SiO₂ from interface 2, the N face, (000-1), of Al₀.₂₅Ga₀.₇₅N under SiO₂ (at O160, which was bonded to one Ga and one Si)", "note": "In HSE06 these two charges are never the lowest together. In HSE06's charge +2 and +1 a neighbouring O has moved into the vacant site and left its own, which makes another defect. So a level between such a charge and another joins two different defects. A cell of twice the area moves HSE06's energy of charge +1 by -0.19 eV, so the values aren't converged to better than that. In a cell of twice the area, charge +2 and +1 relaxed to other bonds, which is part of its change there.", "HSE06": 3.02, "HISS": 3.52, "TASK": 2.57, "r²SCAN": 2.39}, {"member": "1.4 Å into the amorphous SiO₂ from interface 2, the N face, (000-1), of Al₀.₂₅Ga₀.₇₅N under SiO₂ (at O246, which was bonded to two Si)", "note": "In HSE06 these two charges are never the lowest together. A cell of twice the area moves HSE06's energy of charge +2 by -0.26 eV, so the values aren't converged to better than that.", "HSE06": 2.55, "HISS": 2.94, "TASK": 2.31, "r²SCAN": 1.94}], "agreement": {"margin": 0.05, "HISS against HSE06": {"on_each_member's_sign": {"agree": 6, "disagree": 0}, "on_each_pair's_order": {"agree": 15, "disagree": 0}, "mean_difference": 0.447, "mean_absolute_difference_as_percent_of_the_mean_size": 18.1, "mean_absolute_difference_in_changes_between_members_as_percent_of_their_mean_size": 3.9}, "TASK against HSE06": {"on_each_member's_sign": {"agree": 6, "disagree": 0}, "on_each_pair's_order": {"agree": 14, "disagree": 1}, "mean_difference": -0.432, "mean_absolute_difference_as_percent_of_the_mean_size": 17.5, "mean_absolute_difference_in_changes_between_members_as_percent_of_their_mean_size": 19.8}, "r²SCAN against HSE06": {"on_each_member's_sign": {"agree": 6, "disagree": 0}, "on_each_pair's_order": {"agree": 15, "disagree": 0}, "mean_difference": -0.658, "mean_absolute_difference_as_percent_of_the_mean_size": 26.7, "mean_absolute_difference_in_changes_between_members_as_percent_of_their_mean_size": 3.4}}}, {"quantity": "the level +2/0, in eV over the valence edge of Al₀.₂₅Ga₀.₇₅N", "methods_and_checks": ["Plane-wave PAW DFT, with waves that fade out about a cutoff of 510 eV and end at 561, the one k-point (¼, ¼, ¼) and 0.01 eV of Gaussian smearing. The meta-GGA r²SCAN and the screened hybrid HSE06 each relaxed all the atoms, at a fixed lattice. Each cell is a periodic stack of 200 to 350 atoms or so, and a charge's images are corrected for in a model of layered dielectrics. Each charge has the lowest form that a search found near that site with the charge kept at the defect. Where a level lies outside the stack's gap, one of its charges is only metastable, and may lie several eV over a form that gives its carrier to the bands. A layer's band edges are calculated apart, in the same functional on a k-mesh, and lined up by the potential at its inner atoms. They are the bulk material's, and lack a thin layer's confinement, though a monolayer's are those of the lone sheet. A crystal's have r²SCAN's shift from spin–orbit coupling, which nothing else has, and a glass's lie in the tails of its bands. Against 10 measured levels of dangling bonds at Si and SiC under SiO₂, HSE06 was 0.58 eV off on average (28% of the gap). That failed our check, as it did no better between like cases than predicting no change. On Si its +1/0 levels were on average 0.31 eV too low (28%), and its 0/−1 levels 0.13 eV too high (12%). On SiC those of a C adatom over a second-layer C, which may not be the measured centre, were 2.01 eV too high (62%). On the hollow site, which was tried afterwards, its +1/0 level was 0.43 eV too low (13%), and its 0/−1 level 0.92 eV too high (28%). Against 46 measured levels of main-group defects in bulk crystals, placed in the middle of such stacks' channels, HSE06 gave a value for 43, and was 0.13 eV off on average (7% of the gap). That missed our marks, but beat predicting no change between like cases. Against 24 measured levels of transition metals placed likewise, HSE06 was 0.18 eV off on average (13% of the gap). That passed our check. Against 9 measured levels in insulators, which are less surely assigned, HSE06 gave a value for 7, and was 0.54 eV off on average (8% of the insulator's calculated gap), mostly too low. That missed our marks, but beat predicting no change between like cases. Against 36 measured valence offsets at insulators, HSE06 was 0.73 eV off on average (36% of their size), mostly too low. That missed our marks, but beat predicting no change between like cases. HSE06's isotropic hyperfine couplings were a median of 22% from 9 measured ones. That missed our marks, but beat predicting no change between like cases."], "members": [{"member": "5.8 Å into the amorphous SiO₂ from interface 2, the N face, (000-1), of Al₀.₂₅Ga₀.₇₅N under SiO₂ (at O231, which was bonded to two Si)", "note": "In r²SCAN charge +2 lies 4.94 eV lower, by its relaxation alone, once the defect has moved to a site nearby, which isn't counted here. In r²SCAN charge +1 lies 1.32 eV lower, by its relaxation alone, once the defect has moved to a site nearby, which isn't counted here. A cell of twice the area moves HSE06's energy of charge +2 by -0.18 eV, so the values aren't converged to better than that.", "HSE06": 1.27, "HISS": 1.72, "TASK": 0.67, "r²SCAN": 0.68}, {"member": "4.7 Å into the amorphous SiO₂ from interface 2, the N face, (000-1), of Al₀.₂₅Ga₀.₇₅N under SiO₂ (at O222, which was bonded to two Si)", "note": "In HSE06's charge +2 and +1 the defect's rebonding has left Si202 short of a bond, about 4 Å away and 4.5 Å into the amorphous SiO₂ from interface 2, the N face, (000-1), of Al₀.₂₅Ga₀.₇₅N under SiO₂. A carrier on such an atom counts as staying at the defect, but the place given and the model of the images don't follow it there. ", "HSE06": 1.49, "HISS": 1.89, "TASK": 1.28, "r²SCAN": 0.91}, {"member": "4.1 Å into the amorphous SiO₂ from interface 2, the N face, (000-1), of Al₀.₂₅Ga₀.₇₅N under SiO₂ (at O212, which was bonded to two Si)", "HSE06": 1.13, "HISS": 1.58, "TASK": 0.89, "r²SCAN": 0.53}, {"member": "2.7 Å into the amorphous SiO₂ from interface 2, the N face, (000-1), of Al₀.₂₅Ga₀.₇₅N under SiO₂ (at O249, which was bonded to two Si)", "note": "In HSE06 these atoms have left their sites in the clean stack, by up to 1.5 Å: in charge +2, Si193. The energies and levels of such a charge include that rearrangement. A cell of twice the area moves HSE06's energy of charge +2 by -0.18 eV and +1 by -0.58 eV, so the values aren't converged to better than that. In a cell of twice the area, charge +1 relaxed to other bonds, which is part of its change there.", "HSE06": 3.47, "HISS": 3.92, "TASK": 3.02, "r²SCAN": 2.86}, {"member": "1.8 Å into the amorphous SiO₂ from interface 2, the N face, (000-1), of Al₀.₂₅Ga₀.₇₅N under SiO₂ (at O160, which was bonded to one Ga and one Si)", "note": "In HSE06's charge +2 and +1 a neighbouring O has moved into the vacant site and left its own, which makes another defect. So a level between such a charge and another joins two different defects. A cell of twice the area moves HSE06's energy of charge +1 by -0.19 eV, so the values aren't converged to better than that. In a cell of twice the area, charge +2 and +1 relaxed to other bonds, which is part of its change there.", "HSE06": 2.19, "HISS": 2.6, "TASK": 1.78, "r²SCAN": 1.6}, {"member": "1.4 Å into the amorphous SiO₂ from interface 2, the N face, (000-1), of Al₀.₂₅Ga₀.₇₅N under SiO₂ (at O246, which was bonded to two Si)", "note": "A cell of twice the area moves HSE06's energy of charge +2 by -0.26 eV, so the values aren't converged to better than that.", "HSE06": 1.98, "HISS": 2.34, "TASK": 1.67, "r²SCAN": 1.4}], "agreement": {"margin": 0.05, "HISS against HSE06": {"on_each_member's_sign": {"agree": 6, "disagree": 0}, "on_each_pair's_order": {"agree": 15, "disagree": 0}, "mean_difference": 0.42, "mean_absolute_difference_as_percent_of_the_mean_size": 21.9, "mean_absolute_difference_in_changes_between_members_as_percent_of_their_mean_size": 4.3}, "TASK against HSE06": {"on_each_member's_sign": {"agree": 6, "disagree": 0}, "on_each_pair's_order": {"agree": 14, "disagree": 1}, "mean_difference": -0.37, "mean_absolute_difference_as_percent_of_the_mean_size": 19.3, "mean_absolute_difference_in_changes_between_members_as_percent_of_their_mean_size": 17.9}, "r²SCAN against HSE06": {"on_each_member's_sign": {"agree": 6, "disagree": 0}, "on_each_pair's_order": {"agree": 15, "disagree": 0}, "mean_difference": -0.592, "mean_absolute_difference_as_percent_of_the_mean_size": 30.8, "mean_absolute_difference_in_changes_between_members_as_percent_of_their_mean_size": 1.4}}}, {"quantity": "the level +1/0, in eV over the valence edge of Al₀.₂₅Ga₀.₇₅N", "methods_and_checks": ["Plane-wave PAW DFT, with waves that fade out about a cutoff of 510 eV and end at 561, the one k-point (¼, ¼, ¼) and 0.01 eV of Gaussian smearing. The meta-GGA r²SCAN and the screened hybrid HSE06 each relaxed all the atoms, at a fixed lattice. Each cell is a periodic stack of 200 to 350 atoms or so, and a charge's images are corrected for in a model of layered dielectrics. Each charge has the lowest form that a search found near that site with the charge kept at the defect. Where a level lies outside the stack's gap, one of its charges is only metastable, and may lie several eV over a form that gives its carrier to the bands. A layer's band edges are calculated apart, in the same functional on a k-mesh, and lined up by the potential at its inner atoms. They are the bulk material's, and lack a thin layer's confinement, though a monolayer's are those of the lone sheet. A crystal's have r²SCAN's shift from spin–orbit coupling, which nothing else has, and a glass's lie in the tails of its bands. Against 10 measured levels of dangling bonds at Si and SiC under SiO₂, HSE06 was 0.58 eV off on average (28% of the gap). That failed our check, as it did no better between like cases than predicting no change. On Si its +1/0 levels were on average 0.31 eV too low (28%), and its 0/−1 levels 0.13 eV too high (12%). On SiC those of a C adatom over a second-layer C, which may not be the measured centre, were 2.01 eV too high (62%). On the hollow site, which was tried afterwards, its +1/0 level was 0.43 eV too low (13%), and its 0/−1 level 0.92 eV too high (28%). Against 46 measured levels of main-group defects in bulk crystals, placed in the middle of such stacks' channels, HSE06 gave a value for 43, and was 0.13 eV off on average (7% of the gap). That missed our marks, but beat predicting no change between like cases. Against 24 measured levels of transition metals placed likewise, HSE06 was 0.18 eV off on average (13% of the gap). That passed our check. Against 9 measured levels in insulators, which are less surely assigned, HSE06 gave a value for 7, and was 0.54 eV off on average (8% of the insulator's calculated gap), mostly too low. That missed our marks, but beat predicting no change between like cases. Against 36 measured valence offsets at insulators, HSE06 was 0.73 eV off on average (36% of their size), mostly too low. That missed our marks, but beat predicting no change between like cases. HSE06's isotropic hyperfine couplings were a median of 22% from 9 measured ones. That missed our marks, but beat predicting no change between like cases."], "members": [{"member": "5.8 Å into the amorphous SiO₂ from interface 2, the N face, (000-1), of Al₀.₂₅Ga₀.₇₅N under SiO₂ (at O231, which was bonded to two Si)", "note": "In HSE06 these two charges are never the lowest together. In r²SCAN charge +2 lies 4.94 eV lower, by its relaxation alone, once the defect has moved to a site nearby, which isn't counted here. In r²SCAN charge +1 lies 1.32 eV lower, by its relaxation alone, once the defect has moved to a site nearby, which isn't counted here. A cell of twice the area moves HSE06's energy of charge +2 by -0.18 eV, so the values aren't converged to better than that.", "HSE06": 1.18, "HISS": 1.6, "TASK": 0.86, "r²SCAN": 0.71}, {"member": "4.7 Å into the amorphous SiO₂ from interface 2, the N face, (000-1), of Al₀.₂₅Ga₀.₇₅N under SiO₂ (at O222, which was bonded to two Si)", "note": "In HSE06 these two charges are never the lowest together. In HSE06's charge +2 and +1 the defect's rebonding has left Si202 short of a bond, about 4 Å away and 4.5 Å into the amorphous SiO₂ from interface 2, the N face, (000-1), of Al₀.₂₅Ga₀.₇₅N under SiO₂. A carrier on such an atom counts as staying at the defect, but the place given and the model of the images don't follow it there. ", "HSE06": 0.68, "HISS": 1.04, "TASK": 0.66, "r²SCAN": 0.2}, {"member": "4.1 Å into the amorphous SiO₂ from interface 2, the N face, (000-1), of Al₀.₂₅Ga₀.₇₅N under SiO₂ (at O212, which was bonded to two Si)", "note": "In HSE06 these two charges are never the lowest together.", "HSE06": 1.03, "HISS": 1.47, "TASK": 0.73, "r²SCAN": 0.54}, {"member": "2.7 Å into the amorphous SiO₂ from interface 2, the N face, (000-1), of Al₀.₂₅Ga₀.₇₅N under SiO₂ (at O249, which was bonded to two Si)", "note": "In HSE06 these two charges are never the lowest together. In HSE06 these atoms have left their sites in the clean stack, by up to 1.5 Å: in charge +2, Si193. The energies and levels of such a charge include that rearrangement. A cell of twice the area moves HSE06's energy of charge +2 by -0.18 eV and +1 by -0.58 eV, so the values aren't converged to better than that. In a cell of twice the area, charge +1 relaxed to other bonds, which is part of its change there.", "HSE06": 2.58, "HISS": 3.09, "TASK": 2.13, "r²SCAN": 2.01}, {"member": "1.8 Å into the amorphous SiO₂ from interface 2, the N face, (000-1), of Al₀.₂₅Ga₀.₇₅N under SiO₂ (at O160, which was bonded to one Ga and one Si)", "note": "In HSE06 these two charges are never the lowest together. In HSE06's charge +2 and +1 a neighbouring O has moved into the vacant site and left its own, which makes another defect. So a level between such a charge and another joins two different defects. A cell of twice the area moves HSE06's energy of charge +1 by -0.19 eV, so the values aren't converged to better than that. In a cell of twice the area, charge +2 and +1 relaxed to other bonds, which is part of its change there.", "HSE06": 1.36, "HISS": 1.68, "TASK": 1.0, "r²SCAN": 0.8}, {"member": "1.4 Å into the amorphous SiO₂ from interface 2, the N face, (000-1), of Al₀.₂₅Ga₀.₇₅N under SiO₂ (at O246, which was bonded to two Si)", "note": "In HSE06 these two charges are never the lowest together. A cell of twice the area moves HSE06's energy of charge +2 by -0.26 eV, so the values aren't converged to better than that.", "HSE06": 1.41, "HISS": 1.73, "TASK": 1.02, "r²SCAN": 0.86}], "agreement": {"margin": 0.05, "HISS against HSE06": {"on_each_member's_sign": {"agree": 6, "disagree": 0}, "on_each_pair's_order": {"agree": 14, "disagree": 0, "too_close_to_tell": 1}, "mean_difference": 0.395, "mean_absolute_difference_as_percent_of_the_mean_size": 28.8, "mean_absolute_difference_in_changes_between_members_as_percent_of_their_mean_size": 12.7}, "TASK against HSE06": {"on_each_member's_sign": {"agree": 6, "disagree": 0}, "on_each_pair's_order": {"agree": 14, "disagree": 0, "too_close_to_tell": 1}, "mean_difference": -0.307, "mean_absolute_difference_as_percent_of_the_mean_size": 22.3, "mean_absolute_difference_in_changes_between_members_as_percent_of_their_mean_size": 22.7}, "r²SCAN against HSE06": {"on_each_member's_sign": {"agree": 6, "disagree": 0}, "on_each_pair's_order": {"agree": 14, "disagree": 0, "too_close_to_tell": 1}, "mean_difference": -0.52, "mean_absolute_difference_as_percent_of_the_mean_size": 37.9, "mean_absolute_difference_in_changes_between_members_as_percent_of_their_mean_size": 7.4}}}, {"quantity": "the formation energy of charge +2, in eV, with atoms exchanged with their elements and the Fermi level at the valence edge of Al₀.₂₅Ga₀.₇₅N", "methods_and_checks": ["Plane-wave PAW DFT, with waves that fade out about a cutoff of 510 eV and end at 561, the one k-point (¼, ¼, ¼) and 0.01 eV of Gaussian smearing. The meta-GGA r²SCAN and the screened hybrid HSE06 each relaxed all the atoms, at a fixed lattice. Each cell is a periodic stack of 200 to 350 atoms or so, and a charge's images are corrected for in a model of layered dielectrics. Each charge has the lowest form that a search found near that site with the charge kept at the defect. Where a level lies outside the stack's gap, one of its charges is only metastable, and may lie several eV over a form that gives its carrier to the bands. A layer's band edges are calculated apart, in the same functional on a k-mesh, and lined up by the potential at its inner atoms. They are the bulk material's, and lack a thin layer's confinement, though a monolayer's are those of the lone sheet. A crystal's have r²SCAN's shift from spin–orbit coupling, which nothing else has, and a glass's lie in the tails of its bands. Against 10 measured levels of dangling bonds at Si and SiC under SiO₂, HSE06 was 0.58 eV off on average (28% of the gap). That failed our check, as it did no better between like cases than predicting no change. On Si its +1/0 levels were on average 0.31 eV too low (28%), and its 0/−1 levels 0.13 eV too high (12%). On SiC those of a C adatom over a second-layer C, which may not be the measured centre, were 2.01 eV too high (62%). On the hollow site, which was tried afterwards, its +1/0 level was 0.43 eV too low (13%), and its 0/−1 level 0.92 eV too high (28%). Against 46 measured levels of main-group defects in bulk crystals, placed in the middle of such stacks' channels, HSE06 gave a value for 43, and was 0.13 eV off on average (7% of the gap). That missed our marks, but beat predicting no change between like cases. Against 24 measured levels of transition metals placed likewise, HSE06 was 0.18 eV off on average (13% of the gap). That passed our check. Against 9 measured levels in insulators, which are less surely assigned, HSE06 gave a value for 7, and was 0.54 eV off on average (8% of the insulator's calculated gap), mostly too low. That missed our marks, but beat predicting no change between like cases. Against 36 measured valence offsets at insulators, HSE06 was 0.73 eV off on average (36% of their size), mostly too low. That missed our marks, but beat predicting no change between like cases. HSE06's isotropic hyperfine couplings were a median of 22% from 9 measured ones. That missed our marks, but beat predicting no change between like cases."], "members": [{"member": "5.8 Å into the amorphous SiO₂ from interface 2, the N face, (000-1), of Al₀.₂₅Ga₀.₇₅N under SiO₂ (at O231, which was bonded to two Si)", "note": "In r²SCAN charge +2 lies 4.94 eV lower, by its relaxation alone, once the defect has moved to a site nearby, which isn't counted here. In r²SCAN charge +1 lies 1.32 eV lower, by its relaxation alone, once the defect has moved to a site nearby, which isn't counted here. A cell of twice the area moves HSE06's energy of charge +2 by -0.18 eV, so the values aren't converged to better than that.", "HSE06": 2.72, "HISS": 2.21, "r²SCAN": 4.06}, {"member": "4.7 Å into the amorphous SiO₂ from interface 2, the N face, (000-1), of Al₀.₂₅Ga₀.₇₅N under SiO₂ (at O222, which was bonded to two Si)", "note": "In HSE06's charge +2 and +1 the defect's rebonding has left Si202 short of a bond, about 4 Å away and 4.5 Å into the amorphous SiO₂ from interface 2, the N face, (000-1), of Al₀.₂₅Ga₀.₇₅N under SiO₂. A carrier on such an atom counts as staying at the defect, but the place given and the model of the images don't follow it there. ", "HSE06": 2.28, "HISS": 1.84, "r²SCAN": 3.62}, {"member": "4.1 Å into the amorphous SiO₂ from interface 2, the N face, (000-1), of Al₀.₂₅Ga₀.₇₅N under SiO₂ (at O212, which was bonded to two Si)", "HSE06": 2.67, "HISS": 2.06, "r²SCAN": 4.05}, {"member": "2.7 Å into the amorphous SiO₂ from interface 2, the N face, (000-1), of Al₀.₂₅Ga₀.₇₅N under SiO₂ (at O249, which was bonded to two Si)", "note": "In HSE06 these atoms have left their sites in the clean stack, by up to 1.5 Å: in charge +2, Si193. The energies and levels of such a charge include that rearrangement. A cell of twice the area moves HSE06's energy of charge +2 by -0.18 eV and +1 by -0.58 eV, so the values aren't converged to better than that. In a cell of twice the area, charge +1 relaxed to other bonds, which is part of its change there.", "HSE06": -1.22, "HISS": -1.75, "r²SCAN": 0.15}, {"member": "1.8 Å into the amorphous SiO₂ from interface 2, the N face, (000-1), of Al₀.₂₅Ga₀.₇₅N under SiO₂ (at O160, which was bonded to one Ga and one Si)", "note": "In HSE06's charge +2 and +1 a neighbouring O has moved into the vacant site and left its own, which makes another defect. So a level between such a charge and another joins two different defects. A cell of twice the area moves HSE06's energy of charge +1 by -0.19 eV, so the values aren't converged to better than that. In a cell of twice the area, charge +2 and +1 relaxed to other bonds, which is part of its change there.", "HSE06": -0.51, "HISS": -0.92, "r²SCAN": 0.86}, {"member": "1.4 Å into the amorphous SiO₂ from interface 2, the N face, (000-1), of Al₀.₂₅Ga₀.₇₅N under SiO₂ (at O246, which was bonded to two Si)", "note": "A cell of twice the area moves HSE06's energy of charge +2 by -0.26 eV, so the values aren't converged to better than that.", "HSE06": 0.85, "HISS": 0.56, "r²SCAN": 2.23}], "agreement": {"margin": 0.05, "all methods": {"on_each_member's_sign": {"agree": 4, "disagree": 2}, "on_each_pair's_order": {"agree": 14, "disagree": 0, "too_close_to_tell": 1}}, "HISS against HSE06": {"on_each_member's_sign": {"agree": 6, "disagree": 0}, "on_each_pair's_order": {"agree": 14, "disagree": 0, "too_close_to_tell": 1}, "mean_difference": -0.465, "mean_absolute_difference_as_percent_of_the_mean_size": 27.2, "mean_absolute_difference_in_changes_between_members_as_percent_of_their_mean_size": 6.6}, "r²SCAN against HSE06": {"on_each_member's_sign": {"agree": 4, "disagree": 2}, "on_each_pair's_order": {"agree": 14, "disagree": 0, "too_close_to_tell": 1}, "mean_difference": 1.36, "mean_absolute_difference_as_percent_of_the_mean_size": 79.8, "mean_absolute_difference_in_changes_between_members_as_percent_of_their_mean_size": 1.0}}}, {"quantity": "the formation energy of charge +1, in eV, with atoms exchanged with their elements and the Fermi level at the valence edge of Al₀.₂₅Ga₀.₇₅N", "methods_and_checks": ["Plane-wave PAW DFT, with waves that fade out about a cutoff of 510 eV and end at 561, the one k-point (¼, ¼, ¼) and 0.01 eV of Gaussian smearing. The meta-GGA r²SCAN and the screened hybrid HSE06 each relaxed all the atoms, at a fixed lattice. Each cell is a periodic stack of 200 to 350 atoms or so, and a charge's images are corrected for in a model of layered dielectrics. Each charge has the lowest form that a search found near that site with the charge kept at the defect. Where a level lies outside the stack's gap, one of its charges is only metastable, and may lie several eV over a form that gives its carrier to the bands. A layer's band edges are calculated apart, in the same functional on a k-mesh, and lined up by the potential at its inner atoms. They are the bulk material's, and lack a thin layer's confinement, though a monolayer's are those of the lone sheet. A crystal's have r²SCAN's shift from spin–orbit coupling, which nothing else has, and a glass's lie in the tails of its bands. Against 10 measured levels of dangling bonds at Si and SiC under SiO₂, HSE06 was 0.58 eV off on average (28% of the gap). That failed our check, as it did no better between like cases than predicting no change. On Si its +1/0 levels were on average 0.31 eV too low (28%), and its 0/−1 levels 0.13 eV too high (12%). On SiC those of a C adatom over a second-layer C, which may not be the measured centre, were 2.01 eV too high (62%). On the hollow site, which was tried afterwards, its +1/0 level was 0.43 eV too low (13%), and its 0/−1 level 0.92 eV too high (28%). Against 46 measured levels of main-group defects in bulk crystals, placed in the middle of such stacks' channels, HSE06 gave a value for 43, and was 0.13 eV off on average (7% of the gap). That missed our marks, but beat predicting no change between like cases. Against 24 measured levels of transition metals placed likewise, HSE06 was 0.18 eV off on average (13% of the gap). That passed our check. Against 9 measured levels in insulators, which are less surely assigned, HSE06 gave a value for 7, and was 0.54 eV off on average (8% of the insulator's calculated gap), mostly too low. That missed our marks, but beat predicting no change between like cases. Against 36 measured valence offsets at insulators, HSE06 was 0.73 eV off on average (36% of their size), mostly too low. That missed our marks, but beat predicting no change between like cases. HSE06's isotropic hyperfine couplings were a median of 22% from 9 measured ones. That missed our marks, but beat predicting no change between like cases."], "members": [{"member": "5.8 Å into the amorphous SiO₂ from interface 2, the N face, (000-1), of Al₀.₂₅Ga₀.₇₅N under SiO₂ (at O231, which was bonded to two Si)", "note": "In r²SCAN charge +2 lies 4.94 eV lower, by its relaxation alone, once the defect has moved to a site nearby, which isn't counted here. In r²SCAN charge +1 lies 1.32 eV lower, by its relaxation alone, once the defect has moved to a site nearby, which isn't counted here. A cell of twice the area moves HSE06's energy of charge +2 by -0.18 eV, so the values aren't converged to better than that.", "HSE06": 4.07, "HISS": 4.05, "r²SCAN": 4.72}, {"member": "4.7 Å into the amorphous SiO₂ from interface 2, the N face, (000-1), of Al₀.₂₅Ga₀.₇₅N under SiO₂ (at O222, which was bonded to two Si)", "note": "In HSE06's charge +2 and +1 the defect's rebonding has left Si202 short of a bond, about 4 Å away and 4.5 Å into the amorphous SiO₂ from interface 2, the N face, (000-1), of Al₀.₂₅Ga₀.₇₅N under SiO₂. A carrier on such an atom counts as staying at the defect, but the place given and the model of the images don't follow it there. ", "HSE06": 4.57, "HISS": 4.57, "r²SCAN": 5.24}, {"member": "4.1 Å into the amorphous SiO₂ from interface 2, the N face, (000-1), of Al₀.₂₅Ga₀.₇₅N under SiO₂ (at O212, which was bonded to two Si)", "HSE06": 3.89, "HISS": 3.75, "r²SCAN": 4.57}, {"member": "2.7 Å into the amorphous SiO₂ from interface 2, the N face, (000-1), of Al₀.₂₅Ga₀.₇₅N under SiO₂ (at O249, which was bonded to two Si)", "note": "In HSE06 these atoms have left their sites in the clean stack, by up to 1.5 Å: in charge +2, Si193. The energies and levels of such a charge include that rearrangement. A cell of twice the area moves HSE06's energy of charge +2 by -0.18 eV and +1 by -0.58 eV, so the values aren't converged to better than that. In a cell of twice the area, charge +1 relaxed to other bonds, which is part of its change there.", "HSE06": 3.13, "HISS": 3.01, "r²SCAN": 3.87}, {"member": "1.8 Å into the amorphous SiO₂ from interface 2, the N face, (000-1), of Al₀.₂₅Ga₀.₇₅N under SiO₂ (at O160, which was bonded to one Ga and one Si)", "note": "In HSE06's charge +2 and +1 a neighbouring O has moved into the vacant site and left its own, which makes another defect. So a level between such a charge and another joins two different defects. A cell of twice the area moves HSE06's energy of charge +1 by -0.19 eV, so the values aren't converged to better than that. In a cell of twice the area, charge +2 and +1 relaxed to other bonds, which is part of its change there.", "HSE06": 2.51, "HISS": 2.6, "r²SCAN": 3.26}, {"member": "1.4 Å into the amorphous SiO₂ from interface 2, the N face, (000-1), of Al₀.₂₅Ga₀.₇₅N under SiO₂ (at O246, which was bonded to two Si)", "note": "A cell of twice the area moves HSE06's energy of charge +2 by -0.26 eV, so the values aren't converged to better than that.", "HSE06": 3.4, "HISS": 3.5, "r²SCAN": 4.17}], "agreement": {"margin": 0.05, "all methods": {"on_each_member's_sign": {"agree": 6, "disagree": 0}, "on_each_pair's_order": {"agree": 15, "disagree": 0}}, "HISS against HSE06": {"on_each_member's_sign": {"agree": 6, "disagree": 0}, "on_each_pair's_order": {"agree": 15, "disagree": 0}, "mean_difference": -0.015, "mean_absolute_difference_as_percent_of_the_mean_size": 2.2, "mean_absolute_difference_in_changes_between_members_as_percent_of_their_mean_size": 13.6}, "r²SCAN against HSE06": {"on_each_member's_sign": {"agree": 6, "disagree": 0}, "on_each_pair's_order": {"agree": 15, "disagree": 0}, "mean_difference": 0.71, "mean_absolute_difference_as_percent_of_the_mean_size": 19.7, "mean_absolute_difference_in_changes_between_members_as_percent_of_their_mean_size": 6.6}}}, {"quantity": "the formation energy of charge 0, in eV, with atoms exchanged with their elements", "methods_and_checks": ["Plane-wave PAW DFT, with waves that fade out about a cutoff of 510 eV and end at 561, the one k-point (¼, ¼, ¼) and 0.01 eV of Gaussian smearing. The meta-GGA r²SCAN and the screened hybrid HSE06 each relaxed all the atoms, at a fixed lattice. Each cell is a periodic stack of 200 to 350 atoms or so, and a charge's images are corrected for in a model of layered dielectrics. Each charge has the lowest form that a search found near that site with the charge kept at the defect. Where a level lies outside the stack's gap, one of its charges is only metastable, and may lie several eV over a form that gives its carrier to the bands. A layer's band edges are calculated apart, in the same functional on a k-mesh, and lined up by the potential at its inner atoms. They are the bulk material's, and lack a thin layer's confinement, though a monolayer's are those of the lone sheet. A crystal's have r²SCAN's shift from spin–orbit coupling, which nothing else has, and a glass's lie in the tails of its bands. Against 10 measured levels of dangling bonds at Si and SiC under SiO₂, HSE06 was 0.58 eV off on average (28% of the gap). That failed our check, as it did no better between like cases than predicting no change. On Si its +1/0 levels were on average 0.31 eV too low (28%), and its 0/−1 levels 0.13 eV too high (12%). On SiC those of a C adatom over a second-layer C, which may not be the measured centre, were 2.01 eV too high (62%). On the hollow site, which was tried afterwards, its +1/0 level was 0.43 eV too low (13%), and its 0/−1 level 0.92 eV too high (28%). Against 46 measured levels of main-group defects in bulk crystals, placed in the middle of such stacks' channels, HSE06 gave a value for 43, and was 0.13 eV off on average (7% of the gap). That missed our marks, but beat predicting no change between like cases. Against 24 measured levels of transition metals placed likewise, HSE06 was 0.18 eV off on average (13% of the gap). That passed our check. Against 9 measured levels in insulators, which are less surely assigned, HSE06 gave a value for 7, and was 0.54 eV off on average (8% of the insulator's calculated gap), mostly too low. That missed our marks, but beat predicting no change between like cases. Against 36 measured valence offsets at insulators, HSE06 was 0.73 eV off on average (36% of their size), mostly too low. That missed our marks, but beat predicting no change between like cases. HSE06's isotropic hyperfine couplings were a median of 22% from 9 measured ones. That missed our marks, but beat predicting no change between like cases."], "members": [{"member": "5.8 Å into the amorphous SiO₂ from interface 2, the N face, (000-1), of Al₀.₂₅Ga₀.₇₅N under SiO₂ (at O231, which was bonded to two Si)", "note": "In r²SCAN charge +2 lies 4.94 eV lower, by its relaxation alone, once the defect has moved to a site nearby, which isn't counted here. In r²SCAN charge +1 lies 1.32 eV lower, by its relaxation alone, once the defect has moved to a site nearby, which isn't counted here. A cell of twice the area moves HSE06's energy of charge +2 by -0.18 eV, so the values aren't converged to better than that.", "HSE06": 5.25, "HISS": 5.65, "r²SCAN": 5.43}, {"member": "4.7 Å into the amorphous SiO₂ from interface 2, the N face, (000-1), of Al₀.₂₅Ga₀.₇₅N under SiO₂ (at O222, which was bonded to two Si)", "note": "In HSE06's charge +2 and +1 the defect's rebonding has left Si202 short of a bond, about 4 Å away and 4.5 Å into the amorphous SiO₂ from interface 2, the N face, (000-1), of Al₀.₂₅Ga₀.₇₅N under SiO₂. A carrier on such an atom counts as staying at the defect, but the place given and the model of the images don't follow it there. ", "HSE06": 5.25, "HISS": 5.62, "r²SCAN": 5.43}, {"member": "4.1 Å into the amorphous SiO₂ from interface 2, the N face, (000-1), of Al₀.₂₅Ga₀.₇₅N under SiO₂ (at O212, which was bonded to two Si)", "HSE06": 4.92, "HISS": 5.23, "r²SCAN": 5.11}, {"member": "2.7 Å into the amorphous SiO₂ from interface 2, the N face, (000-1), of Al₀.₂₅Ga₀.₇₅N under SiO₂ (at O249, which was bonded to two Si)", "note": "In HSE06 these atoms have left their sites in the clean stack, by up to 1.5 Å: in charge +2, Si193. The energies and levels of such a charge include that rearrangement. A cell of twice the area moves HSE06's energy of charge +2 by -0.18 eV and +1 by -0.58 eV, so the values aren't converged to better than that. In a cell of twice the area, charge +1 relaxed to other bonds, which is part of its change there.", "HSE06": 5.71, "HISS": 6.1, "r²SCAN": 5.88}, {"member": "1.8 Å into the amorphous SiO₂ from interface 2, the N face, (000-1), of Al₀.₂₅Ga₀.₇₅N under SiO₂ (at O160, which was bonded to one Ga and one Si)", "note": "In HSE06's charge +2 and +1 a neighbouring O has moved into the vacant site and left its own, which makes another defect. So a level between such a charge and another joins two different defects. A cell of twice the area moves HSE06's energy of charge +1 by -0.19 eV, so the values aren't converged to better than that. In a cell of twice the area, charge +2 and +1 relaxed to other bonds, which is part of its change there.", "HSE06": 3.87, "HISS": 4.27, "r²SCAN": 4.06}, {"member": "1.4 Å into the amorphous SiO₂ from interface 2, the N face, (000-1), of Al₀.₂₅Ga₀.₇₅N under SiO₂ (at O246, which was bonded to two Si)", "note": "A cell of twice the area moves HSE06's energy of charge +2 by -0.26 eV, so the values aren't converged to better than that.", "HSE06": 4.82, "HISS": 5.23, "r²SCAN": 5.03}], "agreement": {"margin": 0.05, "all methods": {"on_each_member's_sign": {"agree": 6, "disagree": 0}, "on_each_pair's_order": {"agree": 13, "disagree": 0, "too_close_to_tell": 2}}, "HISS against HSE06": {"on_each_member's_sign": {"agree": 6, "disagree": 0}, "on_each_pair's_order": {"agree": 13, "disagree": 0, "too_close_to_tell": 2}, "mean_difference": 0.38, "mean_absolute_difference_as_percent_of_the_mean_size": 7.6, "mean_absolute_difference_in_changes_between_members_as_percent_of_their_mean_size": 5.5}, "r²SCAN against HSE06": {"on_each_member's_sign": {"agree": 6, "disagree": 0}, "on_each_pair's_order": {"agree": 14, "disagree": 0, "too_close_to_tell": 1}, "mean_difference": 0.187, "mean_absolute_difference_as_percent_of_the_mean_size": 3.8, "mean_absolute_difference_in_changes_between_members_as_percent_of_their_mean_size": 2.2}}}]}